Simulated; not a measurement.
{"formula": "C5H11NO2S", "space_group": "C2/c", "property": "spin–orbit splittings at the band edges", "method": {"name": "r²SCAN with spin–orbit coupling", "program": "dft", "known_error": "In our tests on 11 semiconductors with no atom heavier than tellurium, r²SCAN's split-off energies were typically 5% under the measured ones (in Carrier and Wei, arXiv:cond-mat/0403409), while its gaps are usually too narrow, and its spin splittings have had only one test against measurement (Sakano et al., arXiv:1205.3005)."}, "notes": ["The bands, and so the gap, were made self-consistent with spin–orbit coupling, with no atom moved.", "The crystal has an inversion, which with time reversal keeps every level twofold, so no band's spins are split.", "Coordinates of k are in the reciprocal axes of the conventional cell.", "The remaining notes are on the crystal's structure and ground state.", "In a crystal of molecules, the gap in r²SCAN+rVV10 was typically 35 to 45% narrower than by G₀W₀ in our tests."], "structure": {"cell": {"a": 30.525, "b": 4.664, "c": 9.729, "beta": 92.97}, "sites": [["C", "8f", 0.0422, 0.1584, 0.1075], ["C", "8f", 0.1087, 0.1829, 0.928], ["C", "8f", 0.1292, 0.3201, 0.8047], ["C", "8f", 0.1738, 0.1928, 0.7739], ["C", "8f", 0.1943, 0.374, 0.6632], ["H", "8f", 0.0092, 0.2249, 0.1313], ["H", "8f", 0.0423, 0.073, 0.591], ["H", "8f", 0.0649, 0.2156, 0.1935], ["H", "8f", 0.1044, 0.0486, 0.4146], ["H", "8f", 0.1075, 0.2969, 0.7122], ["H", "8f", 0.1294, 0.2176, 0.0219], ["H", "8f", 0.1335, 0.4503, 0.3246], ["H", "8f", 0.171, 0.0291, 0.2394], ["H", "8f", 0.1962, 0.0316, 0.965], ["H", "8f", 0.2017, 0.3942, 0.9485], ["H", "8f", 0.236, 0.164, 0.8693], ["O", "8f", 0.1866, 0.3017, 0.5394], ["O", "8f", 0.2157, 0.4102, 0.2036], ["N", "8f", 0.2039, 0.1965, 0.8987], ["S", "8f", 0.0557, 0.3439, 0.9526]], "relaxed_in": "r²SCAN+rVV10", "starting_structure": "a measured one from the Crystallography Open Database"}, "values": {"r²SCAN_gap_without_the_coupling_eV": 4.07, "r²SCAN_gap_with_the_coupling_eV": 4.07, "valence_top_at": "zone-boundary point k = (0.5, 0.5, 0)", "conduction_bottom_at": "zone-boundary point k = (1, 0, 0)", "valence_spin_splitting_meV": 0, "valence_spin_splitting_coefficient_α_eV_Å": 0, "conduction_spin_splitting_meV": 0, "conduction_spin_splitting_coefficient_α_eV_Å": 0}, "ground_state": {"method": "r²SCAN+rVV10", "program": "dft", "energy_above_hull_meV_per_atom": 96, "magnetic_order": "none"}, "notes_on_the_results": {"notes": ["Without the coupling, the conduction edge at the zone-boundary point k = (1, 0, 0) has three levels within 273 meV. With it, the second pair of levels there lies 223 meV higher than the first, and the third 273 meV higher. The closest fit to one threefold level has a split-off energy of 1.6 meV. That doesn't count as a value, since unrelated levels can fit so small an energy by chance.", "Without the coupling, the valence edge isn't a threefold level that lies clear of the other bands, so it gets no split-off energy."]}, "run_times": {"this_property": ["r²SCAN single point, 2 runs (80 atoms): 11 s (25 k-points) and 14 s (60 k-points) on 16 vCPUs (AMD EPYC).", "r²SCAN single point with band energies, 2 runs (80 atoms, 25 k-points): 12 s (bands at 28 k-points) and 18 s (bands at 40 k-points) on 16 vCPUs.", "r²SCAN+SOC single point with band energies (80 atoms, 25 k-points, with a search for the band edges over many further k-points): 39 s on 16 vCPUs (Intel Xeon).", "Together these used 25 vCPU-minutes."]}}